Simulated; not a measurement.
{"formula": "Ca2LaNi4Al2", "space_group": "C2/m", "property": "Bader charges", "method": {"name": "r²SCAN, with Bader's analysis of the density", "program": "our DFT code", "known_error": "In our tests on over 100 crystals, our DFT code's and VASP's mean charges of an element differed by 0.01 e in the median, and by about 0.3 e at most, in perchlorates, where our DFT code's match a calculation with all the electrons."}, "notes": ["Sites are numbered by element in the order of the structure's list, and are given only where an element's atoms differ by 0.05 e or more.", "A Bader charge is not an oxidation state: in a salt it's usually smaller, and in an alloy it also counts how the atoms share the space.", "Our own script averages the atoms' charges, and gives any maximum of the density on a bond between two like atoms of a non-metal or metalloid to those atoms.", "Electrons between the atoms, as in an electride, count as an atom's unless the density has a maximum there."], "structure": {"cell": {"a": 10.215, "b": 4.141, "c": 8.234, "beta": 100.09}, "sites": [["Ca", "4i", 0.3738, 0, 0.6117], ["La", "2a", 0, 0, 0], ["Ni", "4i", 0.0874, 0, 0.6448], ["Ni", "4i", 0.2597, 0, 0.9139], ["Al", "4i", 0.3229, 0, 0.2157]], "relaxed_in": "r²SCAN", "starting_structure": "a calculated one from the Open Quantum Materials Database"}, "values": {"mean_charges_e": {"Ca": 1.29, "La": 1.37, "Ni": -1.49, "Al": 1.02}, "charges_of_unlike_sites_e": {"Ni1": -1.52, "Ni2": -1.46}, "mean_basin_volumes_Å3": {"Ca": 14.3, "La": 23.6, "Ni": 22.8, "Al": 14.0}}, "ground_state": {"method": "r²SCAN", "program": "our DFT code", "energy_above_hull_meV_per_atom": 29, "magnetic_order": "none"}, "run_times": {"this_property": ["Our DFT code, r²SCAN single point with Bader charges (9 atoms, 576 k-points): 18 s on 16 vCPUs (AMD EPYC)."]}}